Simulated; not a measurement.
{"material": "β-Ga₂O₃/β-AlGaO₃ on β-Ga₂O₃(−201)", "family": "junctions of β-Ga₂O₃'s alloys", "design": {"substrate": "beta-Ga2O3", "face": "-201", "first": "beta-Ga2O3", "second": "beta-AlGaO3"}, "junction": "β-Ga₂O₃/β-AlGaO₃ on β-Ga₂O₃(−201)", "structure": "β-gallia", "substrate": "β-Ga₂O₃", "face": "(−201)", "method": {"program": "dft", "version": "0.2.0 for most permittivities and relaxations of superlattices", "settings": "PAW at 520 eV. Each layer is relaxed in r²SCAN as a strained bulk crystal. Its band edges are those of a dielectric-dependent hybrid, which is PBE0 with its share of exact exchange set once to the inverse of the layer's electronic permittivity in r²SCAN. r²SCAN adds the shifts from a finer k-mesh and from spin–orbit coupling. The potentials at the atoms of an r²SCAN superlattice line up the two layers, whose middles are held while the interfaces relax, and the barriers are the mean of its two interfaces'."}, "check_against_measurements": {"summary": "The barrier for electrons was compared with 10 measured junctions of β-(Al,Ga)₂O₃ on β-Ga₂O₃ (Bhuiyan et al., 2020, 2021 and 2023; Wakabayashi et al., 2018), each a valence offset from photoemission plus measured gaps, with up to 52% Al, which was rounded to eighths. Its mean error was 0.07 eV in a value and 0.12 eV in a change between two junctions, but nine of the ten come from one laboratory and are uncertain by 0.15 to 0.2 eV, and four are on (100), which isn't offered here since its calculated value depends by up to 0.2 eV on where the alloy's cell is cut. The barrier for holes, on which the type of alignment rests, failed its check, and the face's effect, alloys with In or more Al, other substrates and the gaps are unchecked.", "properties": {"barrier for electrons": {"bar": "met", "least_change_taken_as_resolved": "0.2 eV"}}, "failed": {"barrier for holes": "an error in a change of 0.133 eV, against a bar of 0.06 and 0.125 for predicting no change"}}, "warnings": "An alloy is one small ordered cell, the interfaces are undoped, and the atoms don't vibrate. Whether a layer could be grown, or would relax its strain, separate or take another structure, is untested.", "definitions": "The barrier for electrons is the second layer's conduction edge less the first's, and that for holes is the first's valence edge less the second's. Of the four methods, the last is the result, and the only one that the check against measurements speaks of. The substrate only sets the lattice in the plane. Strain is positive under tension, against a lattice that in an alloy is interpolated linearly between calculated ones.", "barriers_from_the_first_layer_into_the_second_eV": {"r²SCAN": {"electrons": 0.78, "holes": -0.082}, "HSE06": {"electrons": 0.727, "holes": -0.06}, "dielectric-dependent hybrid": {"electrons": 0.85, "holes": 0.154}, "that hybrid with spin–orbit coupling": {"electrons": 0.85, "holes": 0.154}}, "calculated_alignment": "straddling (type I)", "layers": [{"material": "β-Ga₂O₃", "is_an_ordered_model_of_an_alloy": false, "strains_along_the_cell_vectors_in_the_plane_percent": [0.0, 0.0], "principal_strains_in_the_plane_percent": [0.0, 0.0], "strain_along_the_growth_percent": -0.01, "mean_bonds_A": {"Ga–O": 1.998, "Ga–O in tetrahedra": 1.844}, "electronic_permittivity_r2scan": 3.77, "share_of_exact_exchange": 0.265, "orbitals_of_the_edges_r2scan": {"valence": {"O 2p": 0.986, "Ga 4p": 0.005, "Ga 3d": 0.007}, "conduction": {"O 2s": 0.318, "O 2p": 0.009, "Ga 4s": 0.66, "Ga 4p": 0.012}}, "gap_eV": {"r²SCAN": 3.023, "HSE06": 4.173, "dielectric-dependent hybrid": 5.05, "that hybrid with spin–orbit coupling": 5.05}, "structure_before_relaxing_A": {"symbols": ["O", "O", "O", "O", "O", "O", "O", "O", "O", "O", "O", "O", "Ga", "Ga", "Ga", "Ga", "Ga", "Ga", "Ga", "Ga"], "cell": [[14.736743, 0.0, 0.0], [0.0, 3.039, 0.0], [3.426622, 0.0, 4.690708]], "positions": [[3.293034, 0.0, 1.017884], [10.661405, 1.5195, 1.017884], [13.059038, 0.0, 1.031956], [5.690666, 1.5195, 1.031956], [8.21748, 0.0, 1.243038], [15.585851, 1.5195, 1.243038], [9.945886, 0.0, 3.44767], [2.577514, 1.5195, 3.44767], [5.104328, 0.0, 3.658752], [12.4727, 1.5195, 3.658752], [14.870332, 0.0, 3.672824], [7.50196, 1.5195, 3.672824], [5.031053, 0.0, 0.028144], [12.399424, 1.5195, 0.028144], [13.132313, 0.0, 4.662564], [5.763942, 1.5195, 4.662564], [14.729686, 0.0, 1.805923], [7.361314, 1.5195, 1.805923], [3.43368, 0.0, 2.884785], [10.802051, 1.5195, 2.884785]]}, "structure_after_relaxing_A": {"symbols": ["O", "O", "O", "O", "O", "O", "O", "O", "O", "O", "O", "O", "Ga", "Ga", "Ga", "Ga", "Ga", "Ga", "Ga", "Ga"], "cell": [[14.736743, 0.0, 0.0], [0.0, 3.039, 0.0], [3.426225, 0.0, 4.690446]], "positions": [[3.297421, 0.0, 1.017088], [10.665793, 1.5195, 1.017088], [13.067988, 0.0, 1.028597], [5.699616, 1.5195, 1.028597], [8.21696, 0.0, 1.236685], [15.585331, 1.5195, 1.236685], [9.946008, 0.0, 3.453761], [2.577637, 1.5195, 3.453761], [5.09498, 0.0, 3.661849], [12.463352, 1.5195, 3.661849], [14.865547, 0.0, 3.673358], [7.497175, 1.5195, 3.673358], [5.039426, 0.0, 0.014017], [12.407798, 1.5195, 0.014017], [13.123541, 0.0, 4.676429], [5.75517, 1.5195, 4.676429], [14.726074, 0.0, 1.811683], [7.357702, 1.5195, 1.811683], [3.436894, 0.0, 2.878763], [10.805266, 1.5195, 2.878763]]}}, {"material": "β-AlGaO₃", "is_an_ordered_model_of_an_alloy": true, "strains_along_the_cell_vectors_in_the_plane_percent": [1.9, 2.19], "principal_strains_in_the_plane_percent": [1.9, 2.19], "strain_along_the_growth_percent": -1.43, "mean_bonds_A": {"Al–O": 1.955, "Ga–O in tetrahedra": 1.854}, "electronic_permittivity_r2scan": 3.38, "share_of_exact_exchange": 0.296, "orbitals_of_the_edges_r2scan": {"valence": {"O 2p": 0.984, "Ga 3d": 0.009}, "conduction": {"O 2s": 0.307, "O 2p": 0.055, "Al 3s": 0.213, "Ga 4s": 0.422}}, "gap_eV": {"r²SCAN": 3.721, "HSE06": 4.841, "dielectric-dependent hybrid": 6.053, "that hybrid with spin–orbit coupling": 6.054}, "structure_before_relaxing_A": {"symbols": ["O", "O", "O", "O", "O", "O", "O", "O", "O", "O", "O", "O", "Al", "Al", "Al", "Al", "Ga", "Ga", "Ga", "Ga"], "cell": [[14.736743, 0.0, 0.0], [0.0, 3.039, 0.0], [3.330335, 0.0, 4.558076]], "positions": [[3.272139, 0.0, 0.989102], [10.640511, 1.5195, 0.989102], [13.037854, 0.0, 1.002777], [5.669483, 1.5195, 1.002777], [8.191964, 0.0, 1.20789], [15.560335, 1.5195, 1.20789], [9.875115, 0.0, 3.350186], [2.506743, 1.5195, 3.350186], [5.029224, 0.0, 3.555299], [12.397596, 1.5195, 3.555299], [14.794939, 0.0, 3.568973], [7.426567, 1.5195, 3.568973], [5.030475, 0.0, 0.027348], [12.398847, 1.5195, 0.027348], [13.036604, 0.0, 4.530727], [5.668232, 1.5195, 4.530727], [14.692616, 0.0, 1.754859], [7.324244, 1.5195, 1.754859], [3.374463, 0.0, 2.803217], [10.742835, 1.5195, 2.803217]]}, "structure_after_relaxing_A": {"symbols": ["O", "O", "O", "O", "O", "O", "O", "O", "O", "O", "O", "O", "Al", "Al", "Al", "Al", "Ga", "Ga", "Ga", "Ga"], "cell": [[14.736743, 0.0, 0.0], [0.0, 3.039, 0.0], [3.449676, 0.0, 4.547527]], "positions": [[3.325463, -0.0, 0.968839], [10.693835, 1.5195, 0.968839], [13.058429, -0.0, 0.946653], [5.690057, 1.5195, 0.946653], [8.270512, -0.0, 1.162664], [15.638884, 1.5195, 1.162664], [9.915907, -0.0, 3.384862], [2.547535, 1.5195, 3.384862], [5.12799, -0.0, 3.600874], [12.496362, 1.5195, 3.600874], [14.860956, -0.0, 3.578687], [7.492584, 1.5195, 3.578687], [5.008453, -0.0, 0.016292], [12.376825, 1.5195, 0.016292], [13.177966, -0.0, 4.531235], [5.809594, 1.5195, 4.531235], [14.737211, -0.0, 1.708095], [7.368839, 1.5195, 1.708095], [3.449208, -0.0, 2.839431], [10.81758, 1.5195, 2.839431]]}}], "superlattice": {"thicknesses_A": {"β-AlGaO₃": 13.6, "β-Ga₂O₃": 14.1}, "atoms_held": [1, 4, 7, 10, 13, 16, 19, 22, 25, 28, 31, 34, 37, 40, 43, 46, 49, 52, 55, 58, 61, 64, 67, 70, 73, 76, 79, 82, 85, 88, 91, 94, 97, 100, 103, 106, 109, 112, 115, 118], "structure_before_relaxing_A": {"symbols": ["O", "O", "O", "O", "O", "O", "O", "O", "O", "O", "O", "O", "O", "O", "O", "O", "O", "O", "O", "O", "O", "O", "O", "O", "O", "O", "O", "O", "O", "O", "O", "O", "O", "O", "O", "O", "Al", "Al", "Al", "Al", "Al", "Al", "Al", "Al", "Al", "Al", "Al", "Al", "Ga", "Ga", "Ga", "Ga", "Ga", "Ga", "Ga", "Ga", "Ga", "Ga", "Ga", "Ga", "O", "O", "O", "O", "O", "O", "O", "O", "O", "O", "O", "O", "O", "O", "O", "O", "O", "O", "O", "O", "O", "O", "O", "O", "O", "O", "O", "O", "O", "O", "O", "O", "O", "O", "O", "O", "Ga", "Ga", "Ga", "Ga", "Ga", "Ga", "Ga", "Ga", "Ga", "Ga", "Ga", "Ga", "Ga", "Ga", "Ga", "Ga", "Ga", "Ga", "Ga", "Ga", "Ga", "Ga", "Ga", "Ga"], "cell": [[14.736743, 0.0, 0.0], [0.0, 3.039, 0.0], [5.89096, 0.0, 27.713919]], "positions": [[3.325463, 0.0, 0.968839], [6.775139, 0.0, 5.516366], [10.224815, 0.0, 10.063893], [10.693835, 1.5195, 0.968839], [14.143511, 1.5195, 5.516366], [2.856444, 1.5195, 10.063893], [13.058429, 0.0, 0.946653], [1.771362, 0.0, 5.49418], [5.221038, 0.0, 10.041707], [5.690057, 1.5195, 0.946653], [9.139733, 1.5195, 5.49418], [12.589409, 1.5195, 10.041707], [8.270512, 0.0, 1.162664], [11.720188, 0.0, 5.710191], [15.169864, 0.0, 10.257718], [0.902141, 1.5195, 1.162664], [4.351817, 1.5195, 5.710191], [7.801493, 1.5195, 10.257718], [9.915907, 0.0, 3.384862], [13.365583, 0.0, 7.932389], [16.815259, 0.0, 12.479916], [2.547535, 1.5195, 3.384862], [5.997211, 1.5195, 7.932389], [9.446887, 1.5195, 12.479916], [5.12799, 0.0, 3.600874], [8.577666, 0.0, 8.148401], [12.027342, 0.0, 12.695928], [12.496362, 1.5195, 3.600874], [15.946038, 1.5195, 8.148401], [4.658971, 1.5195, 12.695928], [14.860956, 0.0, 3.578687], [3.573889, 0.0, 8.126214], [7.023565, 0.0, 12.673741], [7.492584, 1.5195, 3.578687], [10.94226, 1.5195, 8.126214], [14.391936, 1.5195, 12.673741], [5.008453, 0.0, 0.016292], [8.458129, 0.0, 4.563819], [11.907805, 0.0, 9.111346], [12.376825, 1.5195, 0.016292], [1.089758, 1.5195, 4.563819], [4.539434, 1.5195, 9.111346], [13.177966, 0.0, 4.531235], [16.627642, 0.0, 9.078762], [5.340575, 0.0, 13.626289], [5.809594, 1.5195, 4.531235], [9.25927, 1.5195, 9.078762], [12.708946, 1.5195, 13.626289], [14.737211, 0.0, 1.708095], [3.450144, 0.0, 6.255622], [6.89982, 0.0, 10.803149], [7.368839, 1.5195, 1.708095], [10.818515, 1.5195, 6.255622], [14.268191, 1.5195, 10.803149], [3.449208, 0.0, 2.839431], [6.898884, 0.0, 7.386958], [10.34856, 0.0, 11.934485], [10.81758, 1.5195, 2.839431], [14.267256, 1.5195, 7.386958], [2.980189, 1.5195, 11.934485], [13.646449, 0.0, 14.659669], [17.072674, 0.0, 19.350115], [5.762156, 0.0, 24.040561], [6.278078, 1.5195, 14.659669], [9.704303, 1.5195, 19.350115], [13.130528, 1.5195, 24.040561], [8.680273, 0.0, 14.671178], [12.106498, 0.0, 19.361624], [15.532723, 0.0, 24.05207], [16.048644, 1.5195, 14.671178], [4.738126, 1.5195, 19.361624], [8.164351, 1.5195, 24.05207], [3.829245, 0.0, 14.879266], [7.25547, 0.0, 19.569712], [10.681695, 0.0, 24.260158], [11.197616, 1.5195, 14.879266], [14.623841, 1.5195, 19.569712], [18.050066, 1.5195, 24.260158], [5.558293, 0.0, 17.096342], [8.984518, 0.0, 21.786788], [12.410743, 0.0, 26.477234], [12.926665, 1.5195, 17.096342], [16.35289, 1.5195, 21.786788], [19.779115, 1.5195, 26.477234], [15.444008, 0.0, 17.30443], [18.870233, 0.0, 21.994876], [7.559715, 0.0, 26.685322], [8.075637, 1.5195, 17.30443], [11.501862, 1.5195, 21.994876], [14.928087, 1.5195, 26.685322], [10.477832, 0.0, 17.315939], [13.904057, 0.0, 22.006385], [17.330282, 0.0, 26.696831], [17.846203, 1.5195, 17.315939], [6.535685, 1.5195, 22.006385], [9.96191, 1.5195, 26.696831], [15.388454, 0.0, 13.656598], [4.077936, 0.0, 18.347044], [7.504161, 0.0, 23.03749], [8.020083, 1.5195, 13.656598], [11.446308, 1.5195, 18.347044], [14.872533, 1.5195, 23.03749], [8.735826, 0.0, 18.31901], [12.162051, 0.0, 23.009456], [15.588276, 0.0, 27.699902], [16.104198, 1.5195, 18.31901], [19.530423, 1.5195, 23.009456], [8.219905, 1.5195, 27.699902], [10.338359, 0.0, 15.454264], [13.764584, 0.0, 20.14471], [17.190809, 0.0, 24.835156], [17.70673, 1.5195, 15.454264], [6.396212, 1.5195, 20.14471], [9.822437, 1.5195, 24.835156], [13.785922, 0.0, 16.521344], [17.212147, 0.0, 21.21179], [5.901629, 0.0, 25.902236], [6.417551, 1.5195, 16.521344], [9.843776, 1.5195, 21.21179], [13.270001, 1.5195, 25.902236]]}, "structure_after_relaxing_A": {"symbols": ["O", "O", "O", "O", "O", "O", "O", "O", "O", "O", "O", "O", "O", "O", "O", "O", "O", "O", "O", "O", "O", "O", "O", "O", "O", "O", "O", "O", "O", "O", "O", "O", "O", "O", "O", "O", "Al", "Al", "Al", "Al", "Al", "Al", "Al", "Al", "Al", "Al", "Al", "Al", "Ga", "Ga", "Ga", "Ga", "Ga", "Ga", "Ga", "Ga", "Ga", "Ga", "Ga", "Ga", "O", "O", "O", "O", "O", "O", "O", "O", "O", "O", "O", "O", "O", "O", "O", "O", "O", "O", "O", "O", "O", "O", "O", "O", "O", "O", "O", "O", "O", "O", "O", "O", "O", "O", "O", "O", "Ga", "Ga", "Ga", "Ga", "Ga", "Ga", "Ga", "Ga", "Ga", "Ga", "Ga", "Ga", "Ga", "Ga", "Ga", "Ga", "Ga", "Ga", "Ga", "Ga", "Ga", "Ga", "Ga", "Ga"], "cell": [[14.736743, 0.0, 0.0], [0.0, 3.039, 0.0], [5.89096, 0.0, 27.713919]], "positions": [[3.366292, 0.0, 0.957929], [6.775139, 0.0, 5.516366], [10.22853, 0.0, 10.058015], [10.734664, 1.5195, 0.957929], [14.143511, 1.5195, 5.516366], [2.860158, 1.5195, 10.058015], [13.062513, 0.0, 0.912772], [1.771362, 0.0, 5.49418], [5.219959, 0.0, 10.044593], [5.694142, 1.5195, 0.912772], [9.139733, 1.5195, 5.49418], [12.58833, 1.5195, 10.044593], [8.226622, 0.0, 1.175863], [11.720188, 0.0, 5.710191], [15.17054, 0.0, 10.266263], [0.85825, 1.5195, 1.175863], [4.351817, 1.5195, 5.710191], [7.802168, 1.5195, 10.266263], [9.915231, 0.0, 3.376318], [13.365583, 0.0, 7.932389], [16.859149, 0.0, 12.466718], [2.54686, 1.5195, 3.376318], [5.997211, 1.5195, 7.932389], [9.490778, 1.5195, 12.466718], [5.129069, 0.0, 3.597988], [8.577666, 0.0, 8.148401], [12.023258, 0.0, 12.729809], [12.497441, 1.5195, 3.597988], [15.946038, 1.5195, 8.148401], [4.654886, 1.5195, 12.729809], [14.857241, 0.0, 3.584566], [3.573889, 0.0, 8.126214], [6.982736, 0.0, 12.684651], [7.48887, 1.5195, 3.584566], [10.94226, 1.5195, 8.126214], [14.351107, 1.5195, 12.684651], [5.032463, 0.0, -0.025744], [8.458129, 0.0, 4.563819], [11.908802, 0.0, 9.109153], [12.400834, 1.5195, -0.025744], [1.089758, 1.5195, 4.563819], [4.540431, 1.5195, 9.109153], [13.176969, 0.0, 4.533428], [16.627642, 0.0, 9.078762], [5.316565, 0.0, 13.668325], [5.808597, 1.5195, 4.533428], [9.25927, 1.5195, 9.078762], [12.684937, 1.5195, 13.668325], [14.708359, 0.0, 1.718277], [3.450144, 0.0, 6.255622], [6.897567, 0.0, 10.814673], [7.339987, 1.5195, 1.718277], [10.818515, 1.5195, 6.255622], [14.265938, 1.5195, 10.814673], [3.451461, 0.0, 2.827908], [6.898884, 0.0, 7.386958], [10.377412, 0.0, 11.924303], [10.819833, 1.5195, 2.827908], [14.267256, 1.5195, 7.386958], [3.009041, 1.5195, 11.924303], [13.608988, 0.0, 14.668863], [17.072674, 0.0, 19.350115], [5.757624, 0.0, 24.048095], [6.240617, 1.5195, 14.668863], [9.704303, 1.5195, 19.350115], [13.125995, 1.5195, 24.048095], [8.682109, 0.0, 14.701861], [12.106498, 0.0, 19.361624], [15.53365, 0.0, 24.04942], [16.05048, 1.5195, 14.701861], [4.738126, 1.5195, 19.361624], [8.165278, 1.5195, 24.04942], [3.874122, 0.0, 14.86511], [7.25547, 0.0, 19.569712], [10.680168, 0.0, 24.25207], [11.242494, 1.5195, 14.86511], [14.623841, 1.5195, 19.569712], [18.04854, 1.5195, 24.25207], [5.55982, 0.0, 17.10443], [8.984518, 0.0, 21.786788], [12.365866, 0.0, 26.491389], [12.928191, 1.5195, 17.10443], [16.35289, 1.5195, 21.786788], [19.734237, 1.5195, 26.491389], [15.443081, 0.0, 17.30708], [18.870233, 0.0, 21.994876], [7.557879, 0.0, 26.654639], [8.074709, 1.5195, 17.30708], [11.501862, 1.5195, 21.994876], [14.926251, 1.5195, 26.654639], [10.482364, 0.0, 17.308405], [13.904057, 0.0, 22.006385], [17.367743, 0.0, 26.687637], [17.850736, 1.5195, 17.308405], [6.535685, 1.5195, 22.006385], [9.999371, 1.5195, 26.687637], [15.365675, 0.0, 13.698333], [4.077936, 0.0, 18.347044], [7.503237, 0.0, 23.040209], [7.997304, 1.5195, 13.698333], [11.446308, 1.5195, 18.347044], [14.871609, 1.5195, 23.040209], [8.73675, 0.0, 18.31629], [12.162051, 0.0, 23.009456], [15.611056, 0.0, 27.658167], [16.105122, 1.5195, 18.31629], [19.530423, 1.5195, 23.009456], [8.242684, 1.5195, 27.658167], [10.369191, 0.0, 15.442868], [13.764584, 0.0, 20.14471], [17.192803, 0.0, 24.826386], [17.737563, 1.5195, 15.442868], [6.396212, 1.5195, 20.14471], [9.824432, 1.5195, 24.826386], [13.783928, 0.0, 16.530114], [17.212147, 0.0, 21.21179], [5.870797, 0.0, 25.913632], [6.415556, 1.5195, 16.530114], [9.843776, 1.5195, 21.21179], [13.239168, 1.5195, 25.913632]]}}, "run_times": ["r²SCAN relaxation of a strained layer in the DFT code, 2 runs (20 atoms): 19 to 27 s each on 16 vCPUs (AMD EPYC).", "r²SCAN bands and permittivity of a strained layer in the DFT code, 2 runs (20 atoms): 119 to 196 s each on 16 vCPUs (AMD EPYC).", "r²SCAN, HSE06, dielectric-dependent hybrid and spin–orbit levels of a strained layer in the DFT code, 2 runs (20 atoms): 31 to 56 s each on 16 vCPUs (AMD EPYC, Intel Xeon).", "r²SCAN relaxation of the superlattice (120 atoms): 174 s on 16 vCPUs (Intel Xeon)."]}